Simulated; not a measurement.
{"step": "a step that breaks Zn43–O104, Zn44–O264, O130–H272, O134–Al179 and Al172–O221 and forms Ga11–O264, Zn43–O85, Zn44–O104, Zn47–O240, O134–H272 and Al149–O246, which the search gave in place of Al–O + HF → Al–F + H–O", "site": "one of the stack's own Al–O bonds", "place": "0.0 Å into the amorphous Al₂O₃ from interface 1, amorphous In₃GaZn₂O₈ under amorphous Al₂O₃", "stack": "amorphous Al₂O₃ on amorphous In₃GaZn₂O₈", "model": "The clean cell has 270 atoms and is 11.0 × 11.0 Å in the plane. It repeats 15 Å of amorphous In₃GaZn₂O₈ and 12 Å of amorphous Al₂O₃, with no vacuum. The periodic stack has 15 Å of amorphous In₃GaZn₂O₈ and 12 Å of amorphous Al₂O₃, with two abrupt interfaces and no hydrogen. Both glasses were melted and quenched together, with walls to keep their cations from mixing, on the learned potential NEP89, and then annealed on the learned potential PET-MAD, while a restraint kept the layers from polarising along the normal. This one was chosen from 8 that r²SCAN relaxed, by their energies, gaps, built-in fields and odd coordinations. It was quenched as InGaZnO₄, and In then replaced half of the Ga, evenly in depth and on the sites with more neighbours. r²SCAN aged it by keeping whichever of 882 local disturbances lowered it, and relaxed its atoms and its period at a fixed area. The glass rearranged on that replacement, with atoms moving by up to 2.1 Å, so a site may have other neighbours than in the InGaZnO₄ stack. It is one model of many possible local structures.", "method": "Plane-wave PAW DFT in our DFT code, with waves that fade out about a cutoff of 510 eV and end at 561, the one k-point (¼, ¼, ¼) and 0.01 eV of Gaussian smearing. A model of springs sketched routes for this step, with its possible partners and the sides from which they meet. PET-MAD and another learned potential followed those, and proposed 2 routes. The meta-GGA r²SCAN took a single point at each one's top, and relaxed the ends of each, with all atoms free in a fixed lattice. It ran a climbing-image nudged elastic band of five inner images on 1 of them. That path dipped under an end, so it was run again from the dip. The screened hybrid HSE06 then relaxed that route's ends and band again. The values in the double range-separated hybrid HISS are single points on HSE06's structures. The values in r²SCAN+rVV10 and the GGA RPBE are single points on r²SCAN's structures. The periodic images of each stage's fitted dipole are removed by this study's own model of layered dielectrics. Every functional's start, top and end were solved with a search for lower electronic states. This is one step at one site of one model, and another mechanism can be lower. The energies have no vibrations, tunnelling or temperature.", "known_errors": "Against 10 measured activation energies of H₂'s reaction with dangling bonds and of the H's loss, with zero-point terms, HSE06 was 0.35 eV off on average (16% of their size). That missed our marks, but beat predicting no change between like cases. The others' mean misses were: HISS 0.36 eV (17%), r²SCAN 0.39 eV (18%). At the Si and Ge of a channel, its barriers counted from H₂ in the gas were on average 0.33 eV too low (21%), and its energies to free an H atom 0.48 eV too high (18%). Some of the measured barriers count from H₂ dissolved in the oxide, which could move that first error by 0.1 eV (6%) either way. Those are all in Si, SiGe, SiC or SiO₂, and no other material's, passivant's or step's energy was checked. In 162 cases drawn at random, a wider search from another seed found a top over 0.1 eV lower in r²SCAN for 11, by up to 1.05 eV (65% of its barrier). In 124 cases, VASP's r²SCAN barrier on the same structures differed by 0.01 eV on average (0.9%).", "notes": ["The path was begun for the named step, so a more direct one between these ends can be much lower.", "In HSE06 and r²SCAN the step between the relaxed ends differs from its name, as O130–H272 also breaks and F271–H272 is parted at both ends.", "In HSE06 and r²SCAN no part of the molecule ends on the bond's own Al179.", "In HSE06 and r²SCAN an atom over 5 Å away moves by over 0.4 Å between the ends, so the energies may include a change in the stack itself.", "The two paths differ in whether Zn43–O104 and Zn43–O85 change, so some of the functionals' spread may come from that."], "conventions": "The reaction energy is the end's less the start's. Each is this route's own local minimum, with the reactants or the products side by side, and their lowest form can lie well under it. Atoms keep their numbers in the clean stack, but for added ones and the site's own H, which follow those, and z runs across the layers. Each near atom is given in one periodic image, so a bond may cross the cell's edge. An IAO charge is an atom's charge in our DFT code's intrinsic atomic orbitals.", "bonds_in_HSE06": {"broken": ["Zn43–O104", "Zn44–O264", "O130–H272", "O134–Al179", "Al172–O221"], "formed": ["Ga11–O264", "Zn43–O85", "Zn44–O104", "Zn47–O240", "O134–H272", "Al149–O246"]}, "barrier_eV": {"HSE06": 0.62, "HISS": 0.62, "r²SCAN": 0.6, "r²SCAN+rVV10": 0.6, "RPBE": 0.62}, "reverse_barrier_eV": {"HSE06": 0.82, "HISS": 0.83, "r²SCAN": 0.8, "r²SCAN+rVV10": 0.79, "RPBE": 0.76}, "reaction_energy_eV": {"HSE06": -0.21, "HISS": -0.2, "r²SCAN": -0.2, "r²SCAN+rVV10": -0.19, "RPBE": -0.14}, "eV over the neutral site alone and HF in the gas": {"start": {"HSE06": 0.1, "HISS": 0.12, "r²SCAN": -0.27, "r²SCAN+rVV10": -0.5, "RPBE": 0.41}, "top": {"HSE06": 0.72, "HISS": 0.75, "r²SCAN": 0.33, "r²SCAN+rVV10": 0.1, "RPBE": 1.03}, "end": {"HSE06": -0.1, "HISS": -0.08, "r²SCAN": -0.47, "r²SCAN+rVV10": -0.69, "RPBE": 0.26}}, "agreement_of_the_functionals": {"spread_of_the_barrier": "0.02 eV, or 3% of HSE06's barrier", "all_give_the_reaction_energy_one_sign": true}, "paths": {"HSE06": {"distance_along_it_angstrom": [0.0, 0.89, 1.81, 2.85, 3.71, 4.52, 5.38], "uncorrected_energy_eV": [0.0, 0.02, 0.27, 0.61, -0.13, -0.18, -0.2], "lengths_angstrom": {"Ga11–O264": [2.7, 2.75, 2.78, 2.74, 2.71, 2.47, 2.2], "Zn43–O85": [2.53, 2.54, 2.63, 2.69, 2.55, 2.2, 2.11], "Zn43–O104": [2.24, 2.23, 2.21, 2.21, 2.29, 2.65, 2.82], "Zn44–O104": [2.78, 2.76, 2.76, 2.74, 2.69, 2.46, 2.2], "Zn44–O264": [2.02, 2.01, 2.0, 2.01, 2.02, 2.17, 2.47], "Zn47–O240": [2.54, 2.68, 2.82, 2.85, 2.82, 2.38, 2.18], "O130–H272": [0.98, 0.98, 0.98, 1.12, 2.04, 2.14, 2.16], "O134–Al179": [2.11, 2.12, 2.58, 2.96, 2.93, 2.9, 2.94], "O134–H272": [2.5, 2.44, 2.21, 1.33, 0.97, 0.98, 0.98], "Al149–O246": [3.1, 3.04, 2.6, 1.99, 1.96, 2.0, 2.0], "Al172–O221": [2.14, 2.16, 2.26, 2.32, 2.38, 2.46, 2.49], "Al179–F271": [4.67, 4.71, 4.9, 5.07, 5.07, 5.11, 5.13], "F271–H272": [2.11, 2.18, 2.28, 2.68, 3.0, 3.08, 3.08]}}, "r²SCAN": {"distance_along_it_angstrom": [0.0, 0.78, 1.55, 2.26, 2.9, 3.64, 4.3], "uncorrected_energy_eV": [0.0, 0.12, 0.39, 0.6, -0.06, -0.17, -0.2], "lengths_angstrom": {"Ga11–O264": [2.74, 2.78, 2.76, 2.74, 2.72, 2.51, 2.22], "Zn44–O104": [2.65, 2.63, 2.61, 2.6, 2.57, 2.41, 2.2], "Zn44–O264": [2.03, 2.02, 2.02, 2.03, 2.04, 2.15, 2.42], "Zn47–O240": [2.67, 2.8, 2.85, 2.87, 2.88, 2.51, 2.22], "O130–H272": [0.99, 0.99, 0.98, 1.12, 1.84, 2.13, 2.15], "O134–Al179": [2.07, 2.33, 2.77, 2.95, 2.95, 2.91, 2.93], "O134–H272": [2.47, 2.34, 2.05, 1.36, 0.98, 0.98, 0.98], "Al149–O246": [3.07, 2.84, 2.34, 2.0, 1.94, 2.0, 2.01], "Al172–O221": [2.16, 2.23, 2.31, 2.34, 2.37, 2.47, 2.5], "Al179–F271": [4.71, 4.83, 4.99, 5.09, 5.1, 5.11, 5.13], "F271–H272": [2.21, 2.28, 2.38, 2.7, 2.94, 3.1, 3.09]}}}, "hydrogen's_vibrations_in_r²SCAN": {"moving_atoms_with_all_others_held": ["H272"], "harmonic_modes_per_cm": {"start": [818, 1107, 3208], "top": ["492i", 1263, 1849], "end": [745, 1176, 3280]}, "zero_point_energy_to_add_eV": {"barrier": {"H": -0.125, "D": -0.089}, "reverse_barrier": {"H": -0.129, "D": -0.092}, "reaction_energy": {"H": 0.004, "D": 0.003}}}, "rates": {"about": "Estimates as (kT/h) exp(−barrier/kT), with any zero-point term above, and with no entropy or tunnelling. They are for atoms that already lie as at that end, so the supply of a reactant isn't in them. A barrier under 0.15 eV has none, nor has a path with no top between its ends, or an end that is held or that lies over a dip. The isotope ratio is from the harmonic partition functions of the modes above. An error of 0.1 eV is a factor of 18 at 125 °C, and of 6 at 400 °C.", "forward at 125 °C": {"log10_per_second": {"HSE06": 6.7, "HISS": 6.7, "r²SCAN": 6.9, "r²SCAN+rVV10": 6.9, "RPBE": 6.7}, "spread_in_decades": 0.2, "rate_over_that_with_D_for_every_moving_H": 3.2}, "forward at 400 °C": {"log10_per_second": {"HSE06": 9.4, "HISS": 9.4, "r²SCAN": 9.6, "r²SCAN+rVV10": 9.6, "RPBE": 9.4}, "spread_in_decades": 0.2, "rate_over_that_with_D_for_every_moving_H": 2.1}, "reverse at 125 °C": {"log10_per_second": {"HSE06": 4.2, "HISS": 4.0, "r²SCAN": 4.4, "r²SCAN+rVV10": 4.6, "RPBE": 4.9}, "spread_in_decades": 0.9, "rate_over_that_with_D_for_every_moving_H": 3.3}, "reverse at 400 °C": {"log10_per_second": {"HSE06": 8.0, "HISS": 7.9, "r²SCAN": 8.1, "r²SCAN+rVV10": 8.2, "RPBE": 8.4}, "spread_in_decades": 0.5, "rate_over_that_with_D_for_every_moving_H": 2.2}}, "electrons_in_HSE06": {"gap of amorphous In₃GaZn₂O₈, eV": 2.26, "start": {"iao_charges": {"F271": -0.53, "H272": 0.39, "O134": -0.9, "Al179": 1.27}}, "top": {"iao_charges": {"F271": -0.51, "H272": 0.38, "O134": -0.91, "Al179": 1.27}}, "end": {"iao_charges": {"F271": -0.51, "H272": 0.38, "O134": -0.79, "Al179": 1.27}}}, "ends_in_HSE06": {"start": [{"atom": "F271", "bonds_angstrom": {"Ga2": 2.122, "In40": 2.184}, "bond_angles_degrees": [105.1]}, {"atom": "H272", "bonds_angstrom": {"O130": 0.979}}, {"atom": "O134", "bonds_angstrom": {"Al149": 1.76, "Al182": 1.796, "Al179": 2.107}, "bond_angles_degrees": [92.5, 125.6, 133.9]}, {"atom": "Al179", "bonds_angstrom": {"O112": 1.785, "O106": 1.812, "O62": 1.833, "O216": 1.901, "O134": 2.107}}], "end": [{"atom": "F271", "bonds_angstrom": {"Ga2": 2.02, "In40": 2.231}, "bond_angles_degrees": [102.5]}, {"atom": "H272", "bonds_angstrom": {"O134": 0.977}}, {"atom": "O134", "bonds_angstrom": {"H272": 0.977, "Al182": 1.806, "Al149": 2.0}, "bond_angles_degrees": [99.4, 106.1, 146.0]}, {"atom": "Al179", "bonds_angstrom": {"O216": 1.761, "O112": 1.762, "O106": 1.785, "O62": 1.802}, "bond_angles_degrees": [92.4, 105.0, 106.3, 107.8, 120.6, 125.7]}]}, "near_atoms_in_HSE06_angstrom": {"start": {"H272": [-0.03, 0.12, -0.6], "O130": [0.73, -0.5, -0.59], "O134": [-0.57, -0.33, 1.8], "Al149": [1.07, -0.62, 1.21], "O112": [-1.9, -0.29, -0.67], "In31": [-0.74, -2.01, -1.4], "F271": [0.71, 2.0, -1.17], "Al182": [-1.1, 1.1, 2.75], "Zn59": [-2.17, 1.61, -1.13], "In40": [2.32, 0.64, -1.75], "O84": [-1.4, 2.69, 0.32], "Al179": [-2.49, -0.62, 0.99], "O105": [2.18, 0.63, 1.6], "O246": [3.67, -0.51, -0.46], "O62": [-2.77, 0.8, 2.12], "O106": [-2.33, -2.42, 1.16], "O113": [0.13, 2.4, 2.73], "O119": [1.61, 3.45, 0.71], "Ga7": [-0.06, 3.94, 0.04], "O210": [-1.17, 0.28, 4.32], "Ga2": [0.23, 3.07, -2.94], "O90": [1.53, 1.86, -3.49], "Al171": [-0.29, -1.31, 4.16], "Al172": [2.2, -2.25, 3.34], "Zn47": [4.81, -0.18, 0.98], "O216": [-4.36, -0.9, 0.83], "O102": [-0.04, 4.56, -1.74], "O240": [3.91, -1.33, 3.06], "Ga11": [-4.16, -2.75, 0.9], "Zn43": [-3.98, -3.5, -2.37], "O85": [5.45, -1.53, -2.56], "O221": [2.36, -2.31, 5.48], "O264": [-3.72, -5.37, 1.41], "Zn44": [-4.6, 5.5, -0.4], "O104": [-3.97, 5.37, -3.1]}, "top, those over 0.1 Å from the start": {"H272": [0.0, 0.0, 0.0], "O130": [0.67, -0.43, -0.8], "O134": [-0.07, 0.01, 1.33], "Al149": [1.65, -0.56, 0.79], "O112": [-2.15, -0.29, -0.79], "In31": [-0.79, -1.88, -1.4], "F271": [0.78, 2.22, -1.29], "Al182": [-0.98, 1.0, 2.43], "In40": [2.12, 0.69, -2.0], "Al179": [-2.91, -0.59, 0.75], "O105": [2.47, 0.64, 1.73], "O246": [3.25, -0.48, -0.38], "O62": [-2.75, 0.73, 1.94], "O106": [-2.53, -2.3, 1.12], "O119": [1.63, 3.35, 0.78], "O210": [-1.16, 0.15, 3.97], "Ga2": [0.17, 3.16, -2.99], "O90": [1.42, 1.9, -3.67], "Zn47": [4.59, 0.24, 0.88], "O216": [-4.69, -0.87, 0.71], "Ga11": [-4.36, -2.73, 0.88], "O85": [5.29, -1.45, -2.49], "O221": [2.39, -2.34, 5.59]}, "end, those over 0.1 Å from the start": {"H272": [-0.63, 0.07, 0.46], "O130": [0.86, -0.6, -0.94], "O134": [-0.15, 0.05, 1.31], "Al149": [1.65, -0.53, 0.64], "O112": [-2.06, -0.27, -0.63], "In31": [-0.72, -1.84, -1.4], "F271": [0.72, 2.19, -1.29], "Al182": [-1.05, 1.14, 2.43], "Zn59": [-2.23, 1.66, -1.06], "In40": [2.1, 0.62, -2.08], "O84": [-1.38, 2.65, 0.44], "Al179": [-2.94, -0.71, 0.83], "O105": [2.37, 0.67, 1.67], "O246": [3.38, -0.55, -0.35], "O62": [-2.8, 0.69, 1.95], "O106": [-2.43, -2.39, 1.18], "O210": [-1.14, 0.2, 3.94], "Ga2": [0.12, 3.13, -2.98], "O90": [1.39, 1.87, -3.68], "Al172": [2.17, -2.21, 3.18], "Zn47": [4.64, -0.38, 1.12], "O216": [-4.64, -1.17, 0.74], "O102": [-0.18, 4.59, -1.72], "O240": [3.97, -1.3, 2.98], "Ga11": [-4.18, -3.08, 0.96], "Zn43": [-4.13, -3.03, -2.28], "O85": [5.4, -1.52, -2.45], "O221": [2.4, -2.29, 5.66], "O264": [-3.61, -5.15, 1.42], "Zn44": [-4.45, 5.42, -0.86], "O104": [-4.01, 5.25, -3.01]}}, "run_times": ["r²SCAN relaxation in our DFT code (270 atoms): 64 s on 16 vCPUs (AMD EPYC).", "r²SCAN single point with a search for lower states in our DFT code, 4 runs (270 to 272 atoms): 129 to 192 s each on 16 vCPUs (AMD EPYC).", "sketches of the reaction's routes from a model of springs: 6 s on 2 vCPUs (AMD EPYC).", "searches for saddles and their ends with a learned potential, and not DFT (272 atoms): 50 s on one shared H100.", "r²SCAN single point in our DFT code, 2 runs (272 atoms): 62 to 76 s each on 16 vCPUs (AMD EPYC).", "r²SCAN relaxation of a reaction's end in our DFT code, 6 runs (272 atoms): 104 to 192 s each on 16 vCPUs (AMD EPYC, Intel Xeon).", "search of the reaction's routes with the learned potential PET-MAD (272 atoms): 1,243 s on 16 vCPUs (AMD EPYC).", "r²SCAN elastic band in our DFT code, 2 runs (272 atoms): 709 to 2,126 s each on 16 vCPUs (AMD EPYC).", "HSE06 relaxation in our DFT code (270 atoms): 32 s on one H200.", "HSE06 single point with a search for lower states in our DFT code (270 atoms): 598 s on 32 vCPUs (AMD EPYC).", "HSE06 relaxation of a reaction's end in our DFT code, 2 runs (272 atoms): 19 to 22 s each on one H200.", "HSE06 elastic band in our DFT code (272 atoms): 122 s on one H100.", "HSE06 single point with a search for lower states in our DFT code (272 atoms): 36 s on one H200.", "HSE06 single point with a search for lower states in our DFT code, 2 runs (272 atoms): 39 to 41 s each on one H100.", "HISS single point with a search for lower states in our DFT code, 3 runs (272 atoms): 54 to 69 s each on one H200.", "HISS single point with a search for lower states in our DFT code (270 atoms): 909 s on 32 vCPUs (Intel Xeon).", "RPBE single point with a search for lower states in our DFT code, 4 runs (270 to 272 atoms): 122 to 186 s each on 16 vCPUs (AMD EPYC).", "r²SCAN+rVV10 single point with a search for lower states in our DFT code, 4 runs (270 to 272 atoms): 157 to 225 s each on 16 vCPUs (AMD EPYC).", "r²SCAN displacements of hydrogen in our DFT code, 3 runs (272 atoms): 188 to 268 s each on 16 vCPUs (AMD EPYC)."]}